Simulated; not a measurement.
{"formula": "C12H14CdI2N2", "space_group": "C2/c", "property": "effective masses", "method": {"name": "r²SCAN+rVV10 without spin–orbit coupling or phonons, as the bare bands' conductivity masses, averaged over each edge's carriers at 300 K", "program": "The DFT code and BoltzTraP2 26.3.1"}, "notes": ["A carrier's mass is the harmonic mean over directions.", "The distance to the next band is the least at one k-point, among the states within 0.1 eV of the edge.", "Spin–orbit coupling on its heavy atoms can change the masses markedly.", "Coordinates of k are in the reciprocal axes of the conventional cell.", "The remaining notes are on the crystal's structure and ground state.", "In a crystal of molecules, the gap in r²SCAN+rVV10 was typically 35 to 45% narrower than by G₀W₀ in our tests."], "caution": "Some of these results are doubtful; see the notes after them.", "values": {"electron_mass_mₑ": 2.0, "electron_masses_by_direction_mₑ": {"along b": 0.73, "at 13° from the normal to the ab plane": 9.2, "at 13° from a": 18}, "electron_density_of_states_mass_mₑ": 3.8, "effective_density_of_conduction_states_at_300_K_per_cm3": 1.8e+20, "conduction_bottom_at": "zone-boundary point k = (1, 0, 0)", "distance_to_the_next_conduction_band_eV": 0.0, "hole_mass_mₑ": 4.4, "hole_masses_by_direction_mₑ": {"along b": 1.7, "at 20° from [10−1]": 14, "at 17° from [101]": 28}, "hole_density_of_states_mass_mₑ": 6.1, "effective_density_of_valence_states_at_300_K_per_cm3": 3.8e+20, "valence_top_at": "near k = (0, 0.48, 0)", "distance_to_the_next_valence_band_eV": 0.0}, "structure": {"cell": {"a": 25.111, "b": 4.888, "c": 13.505, "beta": 115.91}, "sites": [["N", "8f", 0.0704, 0.2254, 0.2086], ["H", "8f", 0.0518, 0.2555, 0.1254], ["H", "8f", 0.0789, 0.4127, 0.2454], ["H", "8f", 0.0892, 0.1829, 0.5981], ["H", "8f", 0.1662, 0.2742, 0.3987], ["H", "8f", 0.1783, 0.4755, 0.6631], ["H", "8f", 0.2375, 0.1077, 0.1548], ["H", "8f", 0.2438, 0.4846, 0.0369], ["Cd", "4e", 0, 1.03, 0.25], ["C", "8f", 0.1229, 0.0635, 0.2447], ["C", "8f", 0.1258, 0.1479, 0.6783], ["C", "8f", 0.1695, 0.1103, 0.3476], ["C", "8f", 0.1762, 0.3109, 0.7149], ["C", "8f", 0.2197, 0.0529, 0.8831], ["C", "8f", 0.2233, 0.2642, 0.8173], ["I", "8f", 0.0604, 0.3338, 0.9249]], "relaxed_in": "r²SCAN+rVV10", "starting_structure": "a measured one from the Crystallography Open Database"}, "ground_state": {"method": "r²SCAN+rVV10", "program": "dft", "energy_above_hull_meV_per_atom": 132, "magnetic_order": "none"}, "notes_on_the_results": {"on_the_method": {"known_error": "We have no test on crystals of molecules or on bands as narrow as its holes', whose masses depend strongly on the functional, and whose real carriers often hop as small polarons."}}, "run_times": {"this_property": ["r²SCAN+rVV10 single point with band energies, 6 runs (62 atoms, 15 k-points): from 6 s (bands at 1 k-point) to 1.9 min (bands at 320 k-points) on 16 vCPUs, summing to 6.0 min.", "BoltzTraP2, band interpolation and Boltzmann transport (62 atoms, 9 bands, 411 irreducible k-points): 3 s on 4 vCPUs (AMD EPYC).", "Together these used 96 vCPU-minutes."]}}